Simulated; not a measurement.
{"formula": "DyB2C2", "space_group": "P4/mbm", "property": "plasma frequency and Fermi velocity", "method": {"name": "r²SCAN", "program": "Our DFT code and BoltzTraP2 26.3.1", "known_error": "In our tests on 28 metals, its plasma frequencies missed the measured ones by 13% in the median and were mostly too high, most of all in the magnets Fe and FeSn, at 1.7 and 2.6 times the measured."}, "notes": ["BoltzTraP2 interpolated the bands from 469 irreducible k-points. The sums over the Fermi surface are at 300 K, without spin–orbit coupling. The plasma frequency is Drude's, unscreened. All electrons are taken to have one mean free path λ, which isn't calculated. Correlations that make electrons heavier are left out.", "The remaining notes are on the crystal's structure and ground state.", "Dy is calculated as trivalent, with its 4f electrons held in the core, so their moment and levels are left out. Its PAW file is pslibrary's, regenerated with an added f projector that was set by agreement with VASP."], "values": {"plasma_frequency_eV": 5.33, "rms_fermi_velocity_1e5_m_per_s": 8.02, "resistivity_times_mean_free_path_1e-16_ohm_m2": 14.9, "lowest_plasma_frequency_eV": 5.32, "highest_plasma_frequency_eV": 5.33, "resistivity_times_mean_free_path_along_best_axis_1e-16_ohm_m2": 13.9, "resistivity_times_mean_free_path_along_worst_axis_1e-16_ohm_m2": 15.5}, "structure": {"cell": {"a": 5.331, "c": 3.563}, "sites": [["Dy", "2a", 0, 0, 0], ["B", "4h", 0.1364, 0.6364, 0.5], ["C", "4h", 0.3378, 0.8378, 0.5]], "relaxed_in": "r²SCAN", "starting_structure": "a measured one from the Crystallography Open Database"}, "ground_state": {"method": "r²SCAN", "program": "our DFT code", "energy_above_hull_meV_per_atom": 0, "magnetic_order_without_4f_moments": "none"}, "notes_on_the_results": {"notes": ["The plasma frequency is 5.32 eV in the ab plane and 5.33 along c, with a root mean square of 5.33.", "The resistivity times λ is 15.5 × 10⁻¹⁶ Ω m² in the ab plane and 13.9 along c, with a harmonic mean of 14.9."]}, "run_times": {"this_property": ["Our DFT code, r²SCAN single point with band energies (10 atoms, 432 k-points, bands at 80 k-points): 12 s on 4 vCPUs (AMD EPYC).", "Our DFT code, r²SCAN single point with band energies, 4 runs (10 atoms, 432 k-points): from 4 s (bands at 195 k-points) to 8 s (bands at 469 k-points) on 16 vCPUs (AMD EPYC), summing to 23 s.", "BoltzTraP2, band interpolation and Boltzmann transport, 3 runs (10 atoms, 2 bands): from 8 s (80 irreducible k-points) to 9 s (469 irreducible k-points) on 4 vCPUs (AMD EPYC), summing to 25 s.", "Together these used 8.6 vCPU-minutes."]}}